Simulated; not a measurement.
{"formula": "ErZn12", "space_group": "I4/mmm", "property": "phonon-limited electrical resistivity", "method": {"name": "Harmonic phonons and their coupling to the electrons by linear response in r²SCAN, without spin–orbit coupling, and then the Boltzmann equation, whose result our own script scales to the converged plasma energy", "program": "our DFT code", "known_error": "In our tests it gave 0.35 to 1.6 times the measured resistivities of 37 compounds, and typically 0.85 times, but no crystal in those tests has 4f moments."}, "notes": ["The mesh of phonons stands for a supercell 15 Å wide. The electrons' smearing of 0.4 eV, with which the phonons were calculated, can hide a weak charge-density wave. For the sums over the Fermi surface, the phonons and their coupling were interpolated onto a much denser mesh.", "The resistivity that is given without an axis is the inverse of the conductivity's mean over directions, the mean free path is a mean too, and the plasma energy a root mean square.", "The 4f moments of Er, which would scatter the carriers too, are left out.", "In our tests on 20 superconductors, λ in r²SCAN was typically 1.5 times the value inferred from experiment.", "The remaining notes are on the crystal's structure and ground state.", "Er is calculated as trivalent, with its 4f electrons held in the core, so their moment and levels are left out. Its PAW file is pslibrary's, regenerated with an added f projector that was set by agreement with VASP."], "caution": "Some of these results are doubtful; see the notes after them.", "structure": {"cell": {"a": 8.725, "c": 5.112}, "sites": [["Er", "2a", 0, 0, 0], ["Zn", "8f", 0.25, 0.25, 0.25], ["Zn", "8i", 0.354, 0, 0], ["Zn", "8j", 0.2831, 0.5, 0]], "relaxed_in": "r²SCAN", "starting_structure": "a measured one from the Crystallography Open Database"}, "values": {"resistivity_300K_microohm_cm": 10, "resistivity_by_axis_300K_microohm_cm": {"a": 13, "c": 7.1}, "resistivity_rise_300K_percent_per_K": 0.35, "resistivity_77K_microohm_cm": 1.9, "resistivity_of_8nm_wire_along_best_of_three_axes_300K_microohm_cm": 15, "current_weighted_mean_free_path_300K_nm": 16, "drude_lifetime_300K_fs": 14, "electronic_thermal_conductivity_by_wiedemann_franz_300K_W_per_m_K": 73, "plasma_energy_eV": 5.9, "plasma_energy_by_axis_eV": {"a": 5.2, "c": 7.2}, "root_mean_square_fermi_speed_1e6_m_per_s": 1.09, "states_of_both_spins_at_fermi_level_per_eV_per_atom": 0.17, "electron_phonon_coupling_lambda": 0.29, "transport_electron_phonon_coupling": 0.3, "phonon_energy_below_which_half_of_the_transport_coupling_lies_meV": 12, "phonon_energy_below_which_half_of_the_resistivity_at_77K_lies_meV": 10}, "ground_state": {"method": "r²SCAN", "program": "our DFT code", "energy_above_hull_meV_per_atom": 0, "magnetic_order_without_4f_moments": "none"}, "notes_on_the_results": {"notes": ["In μΩ cm, the resistivity is 1207 times the transport coupling, λ_tr, over the square of the plasma energy in eV, times 0.97 for how fully 300 K excites the phonons, and times 1.00 for the rest: the current favours the states that scatter least, and the bands change within kT of the Fermi level. The rise with temperature and the value at 77 K are by Ziman's formula, which at 77 K lay 10 to 80% above the full Boltzmann equation in our tests.", "The wire is a square one along c, the best of three directions at right angles, whose walls scatter every electron diffusely. Wires in other directions may differ: in our two tests on cubic metals, they gave up to 7% more in NiAl, and about twice as much in ReO₃.", "The mean free path isn't scaled to the converged plasma energy, and its convergence with the mesh for the Fermi surface wasn't checked. With an eighth of the points on the mesh for the Fermi surface, the resistivity comes out within 1%, and the wire's differs by under 1%. The full mesh's density of states is within 3% of the converged one. The phonons' own mesh wasn't refined. The phonons were calculated directly at none of the wavevectors that would double the primitive cell, so an instability there could be missed."]}, "run_times": {"this_property": ["Our DFT code, r²SCAN single point, 2 runs (13 atoms): 6 s (45 k-points) and 23 s (500 k-points) on 4 vCPUs.", "Our DFT code, r²SCAN relaxation, 2 runs (13 atoms, 5 steps): 9 s (180 k-points) and 13 s (500 k-points) on 16 vCPUs (AMD EPYC).", "Our DFT code, r²SCAN DFPT electron–phonon coupling with its ground state, Boltzmann resistivity and Eliashberg equations (13 atoms, 6×6×6 k-mesh, 3×3×3 q-mesh, 16×16×16 fine k- and q-mesh): 28 min on 60 vCPUs (Intel Xeon).", "Together these used 28 vCPU-hours."]}}